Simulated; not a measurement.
{"title": "A matched pair for the selective deposition of Mo: MoCp₂H₂, with no inhibitor, on oxidised TiN and on SiO₂", "precursor": "MoCp₂H₂ [bis(cyclopentadienyl)dihydridomolybdenum]", "co-reactant": "H₂ [hydrogen]", "series": ["Selective deposition: MoCp₂H₂ [bis(cyclopentadienyl)dihydridomolybdenum], with no inhibitor, on two surfaces. The first is each member in turn, and the second is amorphous SiO₂ with 4.1 OH per nm²", "Selective deposition: each precursor, with no inhibitor, on two surfaces. The first is TiN(111), with a full layer of O in the places of the next N, and H on one O in three, and the second is amorphous SiO₂ with 4.1 OH per nm²"], "method": "Plane-wave PAW DFT, on periodic slabs. Learned potentials quenched any glass and proposed the poses and paths, and r²SCAN+rVV10 refined the lowest, so it gives the structures, bond lengths and charges. The other functionals' energies are single points on those structures, with hybrids only where the slab has a gap. A lower pose or path may exist, and only a few sorts of first reaction were searched.", "known_errors": "Such calculations failed our test of whether they predict a measured selectivity. A kinetic rule, which we fixed beforehand, turned their energies into a call of growth on one surface, on the other, or with no selectivity. It was right for 22 of 50 published cases (44%), where always saying “no selectivity” is right for 25. Of the 25 selective cases it got 6 and had 3 backwards, and it called 9 of the other 25 selective. Where all the functionals agreed it was right for 19 of 38. On 24 further cases it got 11, as does that same guess. This tests the slabs, the energies and that rule together, and says nothing of any one energy's accuracy. The simpler comparisons of rates that are given here weren't tested themselves, and neither they nor the methods' agreement should be read as a forecast of whether or where a film grows. Each surface is one small, ideal patch, which is taken to stay as it is. A rate is that of the most reactive site that was found, however scarce, so a face with few such sites can seem as reactive as one with many. Steps, grain boundaries, dirt, later reactions, the precursor's decomposition in the gas and the growth of nuclei are left out, so a ratio of first steps' rates isn't a film's selectivity. This method's transition states missed our check against measurements: r²SCAN+rVV10 put 18 of 19, mostly of small molecules on silicon and metals, lower against the gas than experiments do, and was off by 0.38 eV on average (76% of their mean size, or 3.7 decades in a rate at 250 °C), and rev-vdW-DF2 by 0.30 eV (59%). A second check judged r²SCAN+rVV10's mean errors by pass marks that we fixed beforehand. Its measurements are mostly of small molecules, and its desorptions mostly of weakly bound ones, near 200 K. The 55 free-energy barriers to desorption from metals were 22% off, mostly too high, which passes, but is no better than guessing one value for all (rev-vdW-DF2 was 30% off, mostly too low, and misses). Without Au and Ag r²SCAN+rVV10's error is 32%, which would miss. The 31 on bare oxides and graphite were 18% off, which passes (rev-vdW-DF2 was 29% off, and misses). The 20 prefactors of desorption were 1.5 decades off, mostly too high, which only just passes, but is no better than guessing one value for all. The 16 free-energy barriers to a first reaction on metals were 26% off, mostly too low, which misses (rev-vdW-DF2 was 26% off, mostly too low, and misses). The 14 free-energy barriers to a layer's decomposition on metals were 51% off, mostly too high, which misses, and is no better than guessing one value for all (rev-vdW-DF2 was 50% off, and misses). The worst was four times too high, in a perfect layer that left its fragments no free site, and 3 more layers gave no value. The 10 chances that a precursor reacts at a collision were 4.2 decades off, too high in 8, which misses, and is no better than guessing one value for all (rev-vdW-DF2 was 4.0 decades off, too high in 8, and misses). About half of those references are our estimates from the dose that saturates a face, whereas the calculation is for its best site. The 12 chances that H₂ or CH₄ reacts at a collision with a metal were 1.6 decades off, too high in 12, which passes (rev-vdW-DF2 was 1.0 decades off, too high in 10, and passes). The 43 full layers' densities were 27% off, which misses. On metals the outcome was right for 42 of 43 molecules that react on heating, and 18 of 27 that leave whole, which misses. Another 5 of its slowest cases hadn't ended. No rate was checked for a precursor of Mo, Ru or Hf, on a native oxide, or for any precursor on a layer. Our oxidised TiN ends in a closed, ordered layer, in which each O is bonded to three Ti, with no terminal OH or open Ti. In r²SCAN+rVV10 at 250 °C, eight inhibitors reacted 3 to 26 decades more slowly on it than on our amorphous TiO₂, so a real, disordered oxide on TiN may be far more reactive. The SiO₂ slab isn't in its lowest form. The values here count from the slab as it was prepared, unless they say otherwise.", "definitions": "Energies are electronic ones, in eV, with no zero-point term. A binding energy, a top and a reaction energy count from the surface and the molecule apart, and are negative where they lie lower. A reaction's top is its highest saddle, or what stands in for one, and its products may lie higher still. Its barrier is that top above the whole molecule's bound state, as it's given. No barrier was searched between that state and the gas or a path's start, so the desorption barrier is taken as the binding's size. A reaction's values are those of the site where its path was followed, and its product may lie lower at another. A table of the fastest reaction's rates takes each method's own fastest at each temperature. A star marks what is bound to the surface, and ·H a molecule or ligand that has taken up a hydrogen.", "rates": {"about": "Rates are by transition-state theory, from each named method's energies on r²SCAN+rVV10's structures, with a value for each temperature. The spread is the range of the methods' logarithms. rev-vdW-DF2 and optB88-vdW are close kin, so their agreement shows little. Gases are ideal, with their translation, rigid rotation, symmetry number and spin. Calculated vibrations are r²SCAN+rVV10's harmonic ones, of the whole molecule and of the surface's light atoms that it engages. A small imaginary one counts as real, and any under 50 cm⁻¹ is raised to that. Estimated vibrations come from a rule of ours, which turns a gas's rigid motions into soft vibrations and is fitted to calculated ones, so their prefactors are only typical ones. On 919 calculated states, most of them outside that fit, it misses the free energy's thermal part by 12% on average (about 13-fold in a rate at 280 °C), and by far more with bulky ligands, so it's shifted to match a like calculated state where there is one. Where H₂ meets a precursor's fragment, the estimate for a top or an added product is instead the median of the like calculated ones, which misses those by 7% on average. Every site is taken to cover 0.2 nm², to match the calculated one, to ignore its neighbours and to trap each molecule that strikes it while it's empty. Desorption follows from that by detailed balance. “At once” marks a constant over kT/h, about 10¹³ s⁻¹, where this theory fails and no spread is given. A reaction's rate is how fast an unreacted site is converted for good, if that were its only reaction. A product can fall back until its by-product leaves, or until a further step uses it up, which is assumed to take a second. Only the time that a site spends unreacted is counted, so a rate can exceed that step's. The rate includes the wait for a molecule, so it can't exceed the collisions, and methods that all reach that limit may still differ on the barrier. Tunnelling, other conformers and a weakly bound molecule's free gliding are left out, so the spread isn't the whole error. These are single steps on an ideal face, and not rates of growth.", "celsius": [150, 250, 350], "pressures_Pa": {"precursor": 10, "co-reactant": 100}}, "surfaces": {"oxidised TiN": {"is": "TiN(111), with a full layer of O in the places of the next N, and H on one O in three", "note": "The full, ordered layer is an idealised ending.", "work_function_eV": {"r²SCAN+rVV10": 3.53}}, "SiO₂": {"is": "amorphous SiO₂ with 4.1 OH per nm²", "note": "This is one patch of 1.5 nm² of one glass, whose sites differ from each other and from other patches'. It has strained small rings, and hollows about 5 Å deep.", "slab's_band_edges_from_the_vacuum_eV": {"r²SCAN+rVV10": {"highest_filled": -8.15, "lowest_empty": -1.93}, "HSE06-D3(BJ)": {"highest_filled": -9.09, "lowest_empty": -1.75}}}}, "precursor_on_the_clean_surfaces": {"oxidised TiN": {"cell": "0.93 nm², 112 atoms before the gas, 3×3 k-points and 540 eV", "whole_molecule": {"held_by": "1 dihydrogen bond between its H and the face's H", "shortest_distances_Å": {"its H to the face's H": 1.73}, "bader_charge_of_the_bound_molecule_e": 0.07, "binding_energy_eV": {"r²SCAN+rVV10": -1.1, "rev-vdW-DF2": -0.97, "optB88-vdW": -1.17, "spread": "0.20 eV (18%)"}, "vibrations": "calculated", "desorption": {"log10_prefactor_per_second_at_250_C": 17.5, "log10_rate_constant_per_second": {"r²SCAN+rVV10": [5.9, 8.1, 9.6], "rev-vdW-DF2": [7.4, 9.3, 10.6], "optB88-vdW": [5.0, 7.4, 9.0], "spread": [2.4, 1.9, 1.6]}}}, "fastest_reaction_by_r²SCAN+rVV10_at_250_C": {"equation": "O–H* + MoCp₂H₂ → O–MoH(C₅H₅)₂* + H₂", "doubts": ["Some of these results are doubtful; see the notes after them."], "sort": "exchange of its H with the face's O–H", "lengths_at_its_top_Å": {"O–H, parting": 5.46, "Mo–H, parting": 5.01, "H–H, forming": 0.75, "Mo–O, forming": 2.33}, "barrier_eV": {"r²SCAN+rVV10": 1.25, "rev-vdW-DF2": 1.2, "optB88-vdW": 1.06, "spread": "0.19 eV (15%)"}, "top_eV": {"r²SCAN+rVV10": 0.15, "rev-vdW-DF2": 0.23, "optB88-vdW": -0.12, "spread": "0.35 eV (233%)"}, "reaction_energy_with_the_by_product_in_the_gas_eV": {"r²SCAN+rVV10": 0.71, "rev-vdW-DF2": 0.74, "optB88-vdW": 0.37, "spread": "0.37 eV (52%)"}, "vibrations": "calculated and estimated", "log10_prefactor_per_second_at_250_C": 12.7, "notes_on_the_results": {"doubts": ["A constrained structure stands in for its transition state, so its rate is rough."]}}, "log10_rate_of_the_fastest_reaction_per_site_per_second": {"r²SCAN+rVV10": [-5.1, -4.2, -3.6], "rev-vdW-DF2": [-5.9, -4.9, -4.2], "optB88-vdW": [-1.8, -1.5, -1.4], "spread": [4.1, 3.4, 2.8]}, "other_reactions": [{"equation": "O–H* + MoCp₂H₂ → O–MoH₂(C₅H₅)* + CpH", "doubts": ["Some of these results are doubtful; see the notes after them."], "r²SCAN+rVV10": {"top_eV": 1.42, "reaction_energy_with_the_by_product_in_the_gas_eV": 0.54}, "notes_on_the_results": {"doubts": ["Another proposed path, which might be lower, came to nothing in DFT.", "A stretch of its way has no located saddle, and a higher one may lie there."]}}]}, "SiO₂": {"cell": "1.45 nm², 101 atoms before the gas, 1×1 k-points and 540 eV", "whole_molecule": {"held_by": "3 dihydrogen bonds between its H and the face's H", "shortest_distances_Å": {"its H to the face's H": 1.71}, "bader_charge_of_the_bound_molecule_e": 0.11, "binding_energy_eV": {"r²SCAN+rVV10": -1.25, "rev-vdW-DF2": -1.16, "optB88-vdW": -1.42, "HSE06-D3(BJ)": -1.36, "ωB97M-V": -1.31, "spread": "0.26 eV (21%)"}, "vibrations": "calculated", "desorption": {"log10_prefactor_per_second_at_250_C": 17.3, "log10_rate_constant_per_second": {"r²SCAN+rVV10": [3.9, 6.5, 8.2], "rev-vdW-DF2": [5.0, 7.4, 9.0], "optB88-vdW": [1.9, 4.9, 6.9], "HSE06-D3(BJ)": [2.5, 5.4, 7.3], "ωB97M-V": [3.2, 5.9, 7.7], "spread": [3.1, 2.5, 2.1]}}}, "fastest_reaction_by_r²SCAN+rVV10_at_250_C": {"equation": "O–H* + MoCp₂H₂ → O–MoH(C₅H₅)₂* + H₂", "doubts": ["Some of these results are doubtful; see the notes after them."], "sort": "exchange of its H with the face's O–H", "lengths_at_its_top_Å": {"O–H, parting": 2.14, "Mo–H, parting": 2.48, "H–H, forming": 0.76, "Mo–O, forming": 2.92}, "barrier_eV": {"r²SCAN+rVV10": 1.46, "rev-vdW-DF2": 1.37, "optB88-vdW": 1.24, "HSE06-D3(BJ)": 1.62, "ωB97M-V": 1.51, "spread": "0.38 eV (26%)"}, "top_eV": {"r²SCAN+rVV10": 0.21, "rev-vdW-DF2": 0.21, "optB88-vdW": -0.17, "HSE06-D3(BJ)": 0.25, "ωB97M-V": 0.2, "spread": "0.42 eV (200%)"}, "reaction_energy_with_the_by_product_in_the_gas_eV": {"r²SCAN+rVV10": -0.87, "rev-vdW-DF2": -0.86, "optB88-vdW": -1.23, "HSE06-D3(BJ)": -0.81, "ωB97M-V": -0.92, "spread": "0.42 eV (48%)"}, "desorption_barrier_of_the_by_product_eV": {"r²SCAN+rVV10": 0.06, "rev-vdW-DF2": 0.06, "optB88-vdW": 0.08, "HSE06-D3(BJ)": 0.08, "ωB97M-V": 0.08, "spread": "0.02 eV"}, "vibrations": "calculated", "log10_prefactor_per_second_at_250_C": 13.0, "notes_on_the_results": {"doubts": ["Bonds changed as its surface was relaxed, so that may differ from its description."]}}, "log10_rate_of_the_fastest_reaction_per_site_per_second": {"r²SCAN+rVV10": [-3.8, -2.7, -2.3], "rev-vdW-DF2": [-3.3, -2.7, -2.3], "optB88-vdW": [-1.0, 0.9, 0.8], "HSE06-D3(BJ)": [-5.5, -3.2, -2.7], "ωB97M-V": [-4.3, -2.7, -2.3], "spread": [4.5, 4.1, 3.5]}, "other_reactions": [{"equation": "O–H* + MoCp₂H₂ → O–MoH₂(C₅H₅)* + CpH", "r²SCAN+rVV10": {"top_eV": 0.04, "reaction_energy_with_the_by_product_in_the_gas_eV": 1.22}}]}}, "co_reactant_on_the_clean_surface": {"oxidised TiN": {"cell": "0.93 nm², 112 atoms before the gas, 3×3 k-points and 540 eV", "whole_molecule": {"held_by": "no bond or hydrogen bond, going by distances", "shortest_distances_Å": {"its H to the face's H": 2.23}, "bader_charge_of_the_bound_molecule_e": 0.0, "binding_energy_eV": {"r²SCAN+rVV10": -0.08, "rev-vdW-DF2": -0.08, "optB88-vdW": -0.1, "spread": "0.02 eV"}, "vibrations": "calculated", "desorption": {"log10_prefactor_per_second_at_250_C": 12.7, "log10_rate_constant_per_second": {"r²SCAN+rVV10": [12.8, 12.8, 12.8], "rev-vdW-DF2": [12.8, 12.8, 12.8], "optB88-vdW": [12.6, 12.6, 12.6], "spread": [0.2, 0.2, 0.2]}}}, "fastest_reaction_by_r²SCAN+rVV10_at_250_C": {"equation": "OH* + H₂ → H* + H₂O", "sort": "condensation of its H–H with the face's O–H group", "lengths_at_its_top_Å": {"H–H, parting": 1.14, "H–O, forming": 1.04, "Ti–H, forming": 1.76}, "barrier_eV": {"r²SCAN+rVV10": 2.64, "rev-vdW-DF2": 2.62, "optB88-vdW": 2.71, "spread": "0.09 eV (3%)"}, "top_eV": {"r²SCAN+rVV10": 2.56, "rev-vdW-DF2": 2.54, "optB88-vdW": 2.6, "spread": "0.06 eV (2%)"}, "reaction_energy_with_the_by_product_in_the_gas_eV": {"r²SCAN+rVV10": 1.66, "rev-vdW-DF2": 1.53, "optB88-vdW": 1.62, "spread": "0.13 eV (8%)"}, "desorption_barrier_of_the_by_product_eV": {"r²SCAN+rVV10": 0.65, "rev-vdW-DF2": 0.59, "optB88-vdW": 0.62, "spread": "0.06 eV (9%)"}, "vibrations": "calculated", "log10_prefactor_per_second_at_250_C": 10.5}, "log10_rate_of_the_fastest_reaction_per_site_per_second": {"r²SCAN+rVV10": [-27.7, -21.6, -17.6], "rev-vdW-DF2": [-27.4, -21.4, -17.4], "optB88-vdW": [-28.1, -22.0, -17.9], "spread": [0.7, 0.6, 0.5]}, "other_reactions": [{"equation": "H₂ → H* + H*", "r²SCAN+rVV10": {"top_eV": 2.7, "reaction_energy_eV": 1.2}}]}}, "co_reactant_on_what_the_precursor_leaves_at_250_C": {"oxidised TiN": {"the_fragment": "It's the product of O–H* + MoCp₂H₂ → O–MoH(C₅H₅)₂* + H₂. The fragment is taken as given. By r²SCAN+rVV10 at 250 °C and 10 Pa it forms at 10^-4.2 s⁻¹ for each site. That first reaction has doubts of its own. An atom that is called the face's may be the fragment's.", "cell": "0.93 nm², 133 atoms before the gas, 3×3 k-points and 540 eV", "whole_molecule": {"held_by": "no bond or hydrogen bond, going by distances", "shortest_distances_Å": {"its H to the face's O": 2.53}, "bader_charge_of_the_bound_molecule_e": -0.01, "binding_energy_eV": {"r²SCAN+rVV10": -0.12, "rev-vdW-DF2": -0.11, "optB88-vdW": -0.14, "spread": "0.03 eV (25%)"}, "vibrations": "calculated", "desorption": {"log10_prefactor_per_second_at_250_C": 13.3, "log10_rate_constant_per_second": {"r²SCAN+rVV10": [12.9, 13.0, 13.0], "rev-vdW-DF2": ["at once", "at once", "at once"], "optB88-vdW": [12.7, 12.8, 12.9]}}}, "fastest_reaction_by_r²SCAN+rVV10_at_250_C": {"equation": "MoH(C₅H₅)₂* + H₂ → MoH₂(C₅H₅)₂* + H*, with that H on an atom that held the fragment", "doubts": ["Some of these results are doubtful; see the notes after them."], "sort": "scission of its H–H bond across the fragment's bond to the face", "lengths_at_its_top_Å": {"H–H, parting": 0.77, "H–O, forming": 1.93, "Mo–H, forming": 2.22}, "bader_charge_of_the_gas's_atoms_at_its_end_e": 0.28, "barrier_eV": {"r²SCAN+rVV10": 0.97, "rev-vdW-DF2": 0.99, "optB88-vdW": 1.0, "spread": "0.03 eV (3%)"}, "reaction_energy_eV": {"rev-vdW-DF2": -1.65, "optB88-vdW": -1.49}, "vibrations": "calculated", "log10_prefactor_per_second_at_250_C": 11.1, "notes_on_the_results": {"doubts": ["At its path's end the fragment's metal has lost its last bond to the face, which the equation doesn't show.", "Its reaction energy is that of a lower form of the product, to which no way was calculated."]}}, "log10_rate_of_the_fastest_reaction_per_site_per_second": {"r²SCAN+rVV10": [-7.2, -5.1, -3.7], "rev-vdW-DF2": [-7.6, -5.4, -4.0], "optB88-vdW": [-7.4, -5.3, -3.8], "spread": [0.4, 0.3, 0.3]}, "other_reactions": [{"equation": "MoH(C₅H₅)₂* + H₂ → MoH₂(C₅H₅)* + CpH", "doubts": ["Some of these results are doubtful; see the notes after them."], "r²SCAN+rVV10": {"reaction_energy_with_the_by_product_in_the_gas_eV": -0.06}, "notes_on_the_results": {"doubts": ["Its top is a constrained structure, and no saddle."]}}]}, "SiO₂": {"the_fragment": "It's the product of O–H* + MoCp₂H₂ → O–MoH(C₅H₅)₂* + H₂. The fragment is taken as given. By r²SCAN+rVV10 at 250 °C and 10 Pa it forms at 10^-2.7 s⁻¹ for each site. That first reaction has doubts of its own. An atom that is called the face's may be the fragment's.", "cell": "1.45 nm², 122 atoms before the gas, 1×1 k-points and 540 eV", "whole_molecule": {"held_by": "no bond or hydrogen bond, going by distances", "shortest_distances_Å": {"its H to the face's H": 2.27}, "bader_charge_of_the_bound_molecule_e": 0.0, "binding_energy_eV": {"r²SCAN+rVV10": -0.14, "rev-vdW-DF2": -0.14, "optB88-vdW": -0.16, "HSE06-D3(BJ)": -0.17, "ωB97M-V": -0.14, "spread": "0.03 eV (21%)"}, "vibrations": "calculated", "desorption": {"log10_prefactor_per_second_at_250_C": 13.1, "log10_rate_constant_per_second": {"r²SCAN+rVV10": [12.6, 12.7, 12.7], "rev-vdW-DF2": [12.5, 12.6, 12.7], "optB88-vdW": [12.3, 12.5, 12.6], "HSE06-D3(BJ)": [12.2, 12.4, 12.5], "ωB97M-V": [12.5, 12.6, 12.7], "spread": [0.4, 0.3, 0.2]}}}, "fastest_reaction_by_r²SCAN+rVV10_at_250_C": {"equation": "MoH(C₅H₅)₂* + H₂ → MoH₂(C₅H₅)₂* + H*, with that H on an atom that held the fragment, and then MoC₁₀H₁₂ leaves to the gas", "doubts": ["Its top is the highest structure on the lowest way through all that DFT's search calculated, and may be no true saddle.", "Some of these results are doubtful; see the notes after them."], "sort": "scission of its H–H bond across the fragment's bond to the face", "lengths_at_its_top_Å": {"H–H, parting": 0.76, "H–O, forming": 2.15, "Mo–H, forming": 2.48}, "barrier_eV": {"r²SCAN+rVV10": 1.22, "rev-vdW-DF2": 1.21, "optB88-vdW": 1.22, "HSE06-D3(BJ)": 1.23, "ωB97M-V": 1.26, "spread": "0.05 eV (4%)"}, "reaction_energy_with_the_by_product_in_the_gas_eV": {"r²SCAN+rVV10": 0.87, "rev-vdW-DF2": 0.86, "optB88-vdW": 1.23, "HSE06-D3(BJ)": 0.81, "ωB97M-V": 0.92, "spread": "0.42 eV (48%)"}, "desorption_barrier_of_the_by_product_eV": {"r²SCAN+rVV10": 1.19, "rev-vdW-DF2": 1.1, "optB88-vdW": 1.38, "HSE06-D3(BJ)": 1.29, "ωB97M-V": 1.21, "spread": "0.28 eV (24%)"}, "vibrations": "calculated", "log10_prefactor_per_second_at_250_C": 11.6, "notes_on_the_results": {"doubts": ["An approximate top stands in for its transition state, so its rate is rough.", "Its by-product was taken away and the rest relaxed. A short scan of any bond that held it met nothing harder than the reaction itself, but no saddle was searched for, so the rate is an upper limit."]}}, "log10_rate_of_the_fastest_reaction_per_site_per_second": {"r²SCAN+rVV10": [-9.2, -6.6, -4.8], "rev-vdW-DF2": [-9.0, -6.5, -4.7], "optB88-vdW": [-8.9, -6.4, -4.6], "HSE06-D3(BJ)": [-9.0, -6.4, -4.7], "ωB97M-V": [-9.7, -7.0, -5.1], "spread": [0.8, 0.6, 0.5]}, "other_reactions": [{"equation": "MoH(C₅H₅)₂* + H₂ → MoH₂(C₅H₅)* + CpH", "doubts": ["Some of these results are doubtful; see the notes after them."], "r²SCAN+rVV10": {"reaction_energy_with_the_by_product_in_the_gas_eV": 2.04}, "notes_on_the_results": {"doubts": ["Its top is a constrained structure, and no saddle."]}}]}}, "comparison": {"about": "These are calculated steps on ideal slabs, and no forecast of whether or where a film grows, even where the methods agree. A rule that we built on such steps called 22 of 50 published cases of selective deposition rightly (44%), where always saying “no selectivity” gets 25. What follows comes from the same states as the rates above. The precursor's uptake is how often an empty site gains it for at least a second. Where the bound molecule stays that long, every collision is assumed to count, less any that a calculated saddle before that state turns back. Otherwise it's the collisions times the chance of its likeliest reaction that leaves its central atom there. It has a range where a product can fall back or carry that atom off, or where the whole molecule, if it ignored its neighbours, would fill most sites but leaves within a second, as the further step that uses that state up takes a second or no time. Where r²SCAN+rVV10 has a by-product leave within that second, its calculated exit is the further step, and gives no range.", "log10_of_the_precursor's_uptake_on_oxidised TiN_over_that_on_SiO₂": {"r²SCAN+rVV10": ["-9.4 to -1.9", -1.5, -1.3], "rev-vdW-DF2": ["-5.6 to -2.6", -2.2, -1.9], "optB88-vdW": ["-5.9 to -3.0", -2.5, -2.2], "spread": [3.8, 1.0, 0.9]}, "at_250_C": "By r²SCAN+rVV10, on oxidised TiN the precursor is taken up by reacting (O–H* + MoCp₂H₂ → O–MoH(C₅H₅)₂* + H₂), at very roughly 10^-4 s⁻¹. On oxidised TiN the top is no saddle, so the rate is rough. On SiO₂ the precursor is taken up by reacting (O–H* + MoCp₂H₂ → O–MoH(C₅H₅)₂* + H₂), at about 10^-3 s⁻¹. Its calculated uptake is at least tenfold faster on SiO₂ by all 3 methods."}, "run_times": {"about": "Measured hours of all the calculations that this pair draws on, most of which other records share. A card is a GPU.", "programs": ["dft", "dft", "PET-MAD-S 1.6.0", "simple-dftd3 1.7"], "r²SCAN+rVV10": {"core_hours": 1860.97}, "rev-vdW-DF2": {"core_hours": 102.94}, "optB88-vdW": {"core_hours": 89.2}, "HSE06-D3(BJ)": {"core_hours": 12.56, "card_hours": 0.06}, "ωB97M-V": {"core_hours": 52.5, "card_hours": 0.17}, "searches, and other runs": {"core_hours": 408.87, "card_hours": 0.19}}}